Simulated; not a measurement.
{"series": "Ir(C2H4)2(acac)* + H* → Ir(C2H4)2* + Hacac* (Hacac is acetylacetone (enol), C5H8O2) (acac is acetylacetonate, C5H7O2), on the clean faces of conductors", "what_changes": "the face", "about": "These values are gathered from the members' own records, and the series may have further members that aren't given here. A pair of members is compared in the methods that have both. The methods disagree on it if two put it in opposite orders, each by more than any stated margin, and it's otherwise too close to tell if one is within that margin. Signs are counted likewise. A percentage is null where the mean size is within the margin. Agreement between methods doesn't show that they're right.", "quantities": [{"quantity": "the reaction's energy, in eV", "methods_and_checks": ["Plane-wave PAW DFT. rev-vdW-DF2 made the structures and vibrations, from starts that learned potentials proposed, and r²SCAN+rVV10, optB88-vdW and RPBE are single points on those structures. optB88-vdW is close kin to rev-vdW-DF2, so their agreement shows little, and RPBE has no dispersion, so it binds large fragments too weakly. A star marks what is adsorbed. Each fragment is alone in its cell on a clean face, where a film that grows is crowded and rough. Energies are electronic, with no zero-point energy unless they say so. Against 9 binding energies of H, O and small molecules on Ru, Rh and Ir, derived from measurements, the mean absolute error was 0.33 eV (29% of the mean size) in rev-vdW-DF2, 0.49 (43%) in r²SCAN+rVV10, 0.33 (29%) in optB88-vdW and 0.29 (25%) in RPBE. In rev-vdW-DF2, all of them were too strong. RPBE's error is mostly that of NH₃ and two alkanes, which it binds too weakly or not at all. In rev-vdW-DF2, 7 differences between them of over 0.2 eV (0.61 on average) were 25% off, and 100% had the right sign. So rev-vdW-DF2 missed our pass mark (0.2 eV and 25%, with differences under 50% off and 85% right in sign). Trends between faces are barely tested. No measured case had a halogen, a precursor or a large ligand, or was on Mo or a compound. In all 26 whole reactions that were checked against tabulated enthalpies (of metal halides, carbonyls and RuO₄), all four methods put the way from the gaseous precursor to the film too far uphill, by a mean 1.6 to 1.9 eV a molecule (47% to 57% of the mean size). Their spread doesn't show this error, and how it's shared among the steps is unknown."], "members": [{"member": "Ir(100)", "note": "Ir(C2H4)2* is 0.21 eV higher in rev-vdW-DF2 in the lowest pose found with no bond past the usual limit.", "rev-vdW-DF2": -1.05, "r²SCAN+rVV10": -1.06, "optB88-vdW": -0.98, "RPBE": -1.18}, {"member": "Ir(111)", "rev-vdW-DF2": -0.41, "r²SCAN+rVV10": -0.48, "optB88-vdW": -0.3, "RPBE": -0.61}, {"member": "Ir(211)", "rev-vdW-DF2": -1.63, "r²SCAN+rVV10": -1.61, "optB88-vdW": -1.53, "RPBE": -1.84}], "agreement": {"margin": 0.05, "all methods but RPBE": {"on_each_member's_sign": {"agree": 3, "disagree": 0}, "on_each_pair's_order": {"agree": 3, "disagree": 0}}, "all methods": {"on_each_member's_sign": {"agree": 3, "disagree": 0}, "on_each_pair's_order": {"agree": 3, "disagree": 0}}, "r²SCAN+rVV10 against rev-vdW-DF2": {"on_each_member's_sign": {"agree": 3, "disagree": 0}, "on_each_pair's_order": {"agree": 3, "disagree": 0}, "mean_difference": -0.02, "mean_absolute_difference_as_percent_of_the_mean_size": 3.2, "mean_absolute_difference_in_changes_between_members_as_percent_of_their_mean_size": 7.4}, "optB88-vdW against rev-vdW-DF2": {"on_each_member's_sign": {"agree": 3, "disagree": 0}, "on_each_pair's_order": {"agree": 3, "disagree": 0}, "mean_difference": 0.0933, "mean_absolute_difference_as_percent_of_the_mean_size": 9.1, "mean_absolute_difference_in_changes_between_members_as_percent_of_their_mean_size": 3.3}, "RPBE against rev-vdW-DF2": {"on_each_member's_sign": {"agree": 3, "disagree": 0}, "on_each_pair's_order": {"agree": 3, "disagree": 0}, "mean_difference": -0.18, "mean_absolute_difference_as_percent_of_the_mean_size": 17.5, "mean_absolute_difference_in_changes_between_members_as_percent_of_their_mean_size": 6.6}}}, {"quantity": "the barrier, as the rise from the reactants to the highest of them, the top and the products, in eV", "methods_and_checks": ["Plane-wave PAW DFT. rev-vdW-DF2 made the structures and vibrations, from starts that learned potentials proposed, and r²SCAN+rVV10, optB88-vdW and RPBE are single points on those structures. optB88-vdW is close kin to rev-vdW-DF2, so their agreement shows little, and RPBE has no dispersion, so it binds large fragments too weakly. A star marks what is adsorbed. Each fragment is alone in its cell on a clean face, where a film that grows is crowded and rough. Energies are electronic, with no zero-point energy unless they say so. Against 15 barriers of small molecules on Ru, Rh, Ir and NiAl, derived from measurements (three are those of functionals that match molecular beams, one of them RPBE), the mean absolute error was 0.41 eV (46% of the mean size) in rev-vdW-DF2, 0.50 (55%) in r²SCAN+rVV10, 0.35 (39%) in optB88-vdW and 0.16 (18%) in RPBE. On average rev-vdW-DF2 put the 7 from the gas 0.56 eV (77%) too low, the 5 splittings on the surface 0.29 eV (31%) too low and the 3 recombinations 0.28 eV (22%) too high. In rev-vdW-DF2, 29 differences between them of over 0.2 eV (0.87 on average) were 58% off, and 86% had the right sign. So rev-vdW-DF2 missed our pass mark (0.2 eV and 25%, with differences under 50% off and 85% right in sign). RPBE met it. Trends between faces are barely tested. No measured case had a halogen, a precursor or a large ligand, or was on Mo or a silicide. In all 26 whole reactions that were checked against tabulated enthalpies (of metal halides, carbonyls and RuO₄), all four methods put the way from the gaseous precursor to the film too far uphill, by a mean 1.6 to 1.9 eV a molecule (47% to 57% of the mean size). Their spread doesn't show this error, and how it's shared among the steps is unknown."], "members": [{"member": "Ir(100)", "note": "The Ir–O distance is already 2.57 Å in the minimum before this saddle, which is past what counts as a bond. Ir(C2H4)2* is 0.21 eV higher in rev-vdW-DF2 in the lowest pose found with no bond past the usual limit. ", "rev-vdW-DF2": 0.91, "r²SCAN+rVV10": 1.03, "optB88-vdW": 0.92, "RPBE": 0.93}, {"member": "Ir(111)", "note": "On the lowest proposed path DFT couldn't converge this step's saddle, so the barrier is only an estimate, which may be too high or too low.", "rev-vdW-DF2": 0.37, "r²SCAN+rVV10": 0.55, "optB88-vdW": 0.38, "RPBE": 0.12}, {"member": "Ir(211)", "note": "The reactants are still whole on both sides of this saddle, so it only changes how they're bound.", "r²SCAN+rVV10": 0.89, "optB88-vdW": 0.75, "RPBE": 0.65}]}]}